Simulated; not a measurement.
{"formula": "CoAuSn4", "space_group": "P4/mmm", "property": "Mössbauer parameters", "of": {"nucleus": "197Au"}, "method": {"name": "r²SCAN", "program": "dft", "known_error": "Those of linear gold(I) were 11 to 38% too small, and those of square-planar gold(III) up to 1.9 mm/s off, most of all where the measured one is near zero. These runs use the DFT code's usual PAW data, as the ground state did."}, "notes": ["The hyperfine field rests on the calculated magnetic order, leaves out its orbital and dipolar parts, which can be as large, and isn't given as a value. It has hardly been tested at this nucleus, and may be several times off.", "Spin–orbit coupling is left out, which can move the gradients at and beside Au and Sn. In our tests it moved some heavy elements' by next to nothing, and Bi's in Bi₂Se₃ by over half.", "The gradients are those of the magnetic state, whose order, uneven filling of the orbitals or slight distortion can give a site a gradient or an asymmetry that the structure's symmetry forbids.", "The line was fitted to shifts from −1.47 to +2.45 mm/s, so one outside that range may be further off.", "The remaining notes are on the crystal's structure and ground state.", "r²SCAN puts the magnetic metals Cr, Fe and Co too low in energy beside many of their compounds, so one that has been made can seem unstable, most of all where that element is among its competing phases. r²SCAN puts grey tin, the reference for Sn, about 0.1 eV per atom too far below white tin, the metal (against the real difference in Mehl et al., arXiv:2010.07168). So a metal's formation energy can be about 0.1 eV too high for each Sn atom, as our fit to measured intermetallics also finds, with a wide scatter. That changes its energy above the hull only where elemental Sn is a competing phase."], "caution": "The crystal's structure or ground state is in some doubt; see the notes after the results.", "structure": {"cell": {"a": 4.497, "c": 6.604}, "sites": [["Co", "1a", 0, 0, 0], ["Au", "1d", 0.5, 0.5, 0.5], ["Sn", "4i", 0, 0.5, 0.2306]], "relaxed_in": "r²SCAN", "starting_structure": "a calculated one from the Alexandria database"}, "values": {"sites": {"Au": {"isomer_shift_mm_per_s": null, "quadrupole_splitting_mm_per_s": 0.0, "Vzz_1e21_V_per_m2": -0.01, "asymmetry": 0, "Vzz_axis": "along c", "contact_hyperfine_field_T": null}}}, "ground_state": {"method": "r²SCAN", "program": "dft", "energy_above_hull_meV_per_atom": 69, "magnetic_order": "ferromagnetic", "kind_of_order_is_decided_in_this_method": false}, "notes_on_the_results": {"notes": ["The parameters are for atoms at rest. Velocities are for the γ ray of 77.3 keV. The splitting has the sign of eQVzz, for the ground level's tabulated quadrupole moment Q of +547 mb (Stone, IAEA, INDC(NDS)-0833, 2021).", "At Au the isomer shift comes out as +3.24 mm/s.", "At Au the calculation gives a contact hyperfine field of −40.5 T, counted as positive along the crystal's net spin moment.", "By Löwdin's projections in the DFT code, Au's d orbitals hold 9.58 electrons, and dxy + dx²−y² − (dxz + dyz)/2 − dz² is +0.02, with z along the axis of Vzz. These counts move charge from anions to cations, so they compare only between sites with like neighbours, and to about 0.03 electron. A positive imbalance makes Vzz more positive, but uneven p orbitals, which aren't counted, often outweigh it.", "The isomer shift is against a source in Pt, from the density at the nucleus by a straight line that is fitted to the measured shifts of 12 sites. It misses those by nearly a fifth of their range, so the shift isn't given as a value.", "The remaining notes are on the crystal's structure and ground state.", "The magnetic order is undecided, since the lowest states are too close to rank with confidence. DFT often gives a metal weak moments that the real one lacks, so this one's may not be real."]}, "run_times": {"this_property": ["r²SCAN single point with electric field gradients, 3 runs (6 atoms, 2,916 k-points, spin-polarised): 1.9 to 3.9 min each on 4 vCPUs (Intel Xeon), summing to 7.8 min.", "r²SCAN search for the lowest filling of the orbitals with electric field gradients (6 atoms, 2,916 k-points, spin-polarised): 2.6 min on 4 vCPUs (Intel Xeon).", "r²SCAN single point with electric field gradients on a coarser k-mesh as a check, 3 runs (6 atoms, 1,372 k-points, spin-polarised): 72 s to 3.3 min each on 4 vCPUs (Intel Xeon), summing to 6.1 min.", "r²SCAN search for the lowest filling of the orbitals with electric field gradients on a coarser k-mesh as a check (6 atoms, 1,372 k-points, spin-polarised): 2.4 min on 4 vCPUs (Intel Xeon).", "r²SCAN single point (6 atoms, 800 k-points, spin-polarised): 2.3 min on 4 vCPUs (AMD EPYC).", "Together these used 85 vCPU-minutes."]}}